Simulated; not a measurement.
{"formula": "SrMgPtGe2", "space_group": "I-4m2", "property": "relaxed structure and formation energy", "method": {"name": "r²SCAN", "program": "our DFT code", "known_error": "On alloys and other crystals with few anions or none in our tests, it missed measured formation enthalpies by 0.05 eV per atom and volumes by 1.5% on average. Its competing phases and elements may have used any of our builds. Put on one zero, their energies agreed within 0.13 meV per atom in nine of ten, but about one magnetic run in fifty ended in another state."}, "notes": ["A learned potential took the relaxation's first steps, and DFT finished it. No distortion of lower symmetry was looked for, except any that an order of spins or orbitals brings, so the crystal may be unstable against one.", "The values with spin–orbit coupling rest on a further run, with no atom moved. All the others leave it out. In our tests on six compounds, our DFT code and VASP differed by 0.01 eV per atom on average in the coupling's effect on the formation energy.", "The hull is built from a list of measured and predicted phases of these elements, in the same method. Most of those were relaxed by a learned potential and then loosely by DFT, which in a few left the potential's cell as it was.", "In our tests the cohesive energies of 22 transition metals missed by 0.4 eV per atom on average, and a compound carries its elements' errors in proportion.", "The states at the Fermi level are averaged over about 0.1 eV.", "The formation energy is relative to fcc Sr (ferromagnetic in r²SCAN, unlike the real metal; the moments lower that metal by about 8 meV per Sr atom), hcp Mg, fcc Pt and diamond Ge.", "Our list of phases has no other structure of this formula, so none was compared."], "values": {"formation_energy_eV_per_atom": -0.702, "energy_above_hull_meV_per_atom": 42, "cohesive_energy_eV_per_atom": 4.09, "band_gap_eV": 0.0, "states_at_fermi_level_per_eV_per_atom": 0.29, "unenhanced_sommerfeld_coefficient_mJ_per_K2_per_mol_of_atoms": 0.68, "density_g_per_cm3": 7.33, "volume_Å3_per_atom": 20.48, "magnetic_order": "none", "formation_energy_with_spin_orbit_eV_per_atom": -0.69, "band_gap_with_spin_orbit_eV": 0.0, "states_at_fermi_level_with_spin_orbit_per_eV_per_atom": 0.29, "dimensions_of_bonding": 3, "is_polar": false, "nearest_neighbours_Å": {"Ge–Ge": 2.54, "Mg–Ge": 2.63, "Pt–Ge": 2.63, "Sr–Ge": 3.29}, "neighbours": {"Sr": "8 Ge at 3.29 Å, 4 Mg at 3.52 Å and 4 Pt at 3.52 Å", "Mg": "4 Ge at 2.63 Å, 4 Pt at 3.03 Å and 4 Sr at 3.52 Å", "Pt": "4 Ge at 2.63 Å, 4 Mg at 3.03 Å and 4 Sr at 3.52 Å", "Ge": "1 Ge at 2.54 Å, 2 Mg at 2.63 Å, 2 Pt at 2.63 Å and 4 Sr at 3.29 Å"}, "lowest_mixture_of_other_formulas": [{"formula": "Sr2PtGe3", "space_group": "Fmmm", "share_of_atoms": 0.6, "formation_energy_eV_per_atom": -0.827, "structure_is_from": "Alexandria"}, {"formula": "Mg3Pt2Ge2", "space_group": "Pbcm", "share_of_atoms": 0.263, "formation_energy_eV_per_atom": -0.648, "structure_is_by_analogy": true}, {"formula": "Mg2Ge", "space_group": "Fm-3m", "share_of_atoms": 0.075, "formation_energy_eV_per_atom": -0.351, "structure_is_from": "the Materials Project"}, {"formula": "Mg3Pt2", "space_group": "C2/c", "share_of_atoms": 0.062, "formation_energy_eV_per_atom": -0.82, "structure_is_from": "our own calculations"}], "energy_above_that_mixture_meV_per_atom": 42}, "structure": {"cell": {"a": 4.286, "c": 11.15}, "sites": [["Sr", "2a", 0, 0, 0], ["Mg", "2c", 0, 0.5, 0.25], ["Pt", "2d", 0, 0.5, 0.75], ["Ge", "4e", 0, 0, 0.3861]], "relaxed_in": "r²SCAN", "before_relaxation": {"source": "a calculated one from the Alexandria database", "space_group": "I-4m2", "cell": {"a": 4.314, "c": 11.257}, "sites": [["Sr", "2a", 0, 0, 0], ["Mg", "2c", 0, 0.5, 0.25], ["Pt", "2d", 0, 0.5, 0.75], ["Ge", "4e", 0, 0, 0.3859]]}}, "notes_on_the_results": {"notes": ["No lower state came from starting with parallel or opposed spins."]}, "run_times": {"relaxation_and_ground_state": ["The learned potential PET-MAD, first guess at the structure, which DFT may not use (5 atoms): 15 s on 4 vCPUs (Intel Xeon).", "Our DFT code, r²SCAN single point, 7 runs: from 7 s (5 atoms, 288 k-points, light settings) to 24 s (10 atoms, 144 k-points, spin-polarised, light settings) on 4 vCPUs (Intel Xeon), summing to 99 s.", "Our DFT code, r²SCAN single point (10 atoms, 144 k-points, spin-polarised, light settings): 8 s on 16 vCPUs (Intel Xeon).", "Our DFT code, r²SCAN relaxation (5 atoms, 400 k-points, 6 steps): 26 s on 4 vCPUs (Intel Xeon).", "Our DFT code, r²SCAN single point with band energies (5 atoms, 512 k-points, bands at 199 k-points): 28 s on 4 vCPUs (Intel Xeon).", "Our DFT code, r²SCAN single point with density of states (5 atoms, 243 k-points, 1,944-point k-mesh for the density of states): 23 s on 4 vCPUs (Intel Xeon).", "Our DFT code, r²SCAN+SOC single point with density of states (5 atoms, 243 k-points, 1,944-point k-mesh for the density of states): 35 s on 16 vCPUs (Intel Xeon).", "Together these used 24 vCPU-minutes."]}}